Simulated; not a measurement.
{"formula": "BaMn3(CO3)4", "space_group": "R32", "property": "band gap and magnetic moments under pressure", "method": {"name": "r²SCAN+U (U = 1.7 eV on Mn), from cells of slightly less and more volume with the shape and atoms relaxed, at 0 K", "program": "dft", "known_error": "In our tests of r²SCAN on nine mostly stiff crystals without moments, the gap's dE/d ln V was on average 1.0 eV from the measured one and its dE/dP 7 meV per GPa, though a soft crystal's error per GPa can be many times that, and those tests say nothing of a magnet's slopes."}, "notes": ["The remaining notes are on the crystal's structure and ground state.", "In our tests on oxides of divalent Mn or Ni, the gap in r²SCAN with a U was mostly too narrow, by up to 1.8 eV.", "r²SCAN+U can choose the wrong magnetic order, or give one to a crystal that really has none."], "caution": "Some of these results are doubtful; see the notes after them.", "structure": {"cell": {"a": 9.888, "c": 8.388}, "sites": [["Ba", "3a", 0, 0, 0], ["Mn", "9d", 0.5433, 0, 0], ["C", "3b", 0, 0, 0.5], ["C", "9e", 0.4539, 0, 0.5], ["O", "9e", 0.5857, 0, 0.5], ["O", "9e", 0.8693, 0, 0.5], ["O", "18f", 0.0059, 0.2116, 0.1933]], "relaxed_in": "r²SCAN+U (U = 1.7 eV on Mn)", "starting_structure": "a calculated one from the Alexandria database"}, "values": {"gap_slope_with_pressure_meV_per_GPa": null, "gap_slope_with_log_volume_eV": null, "least_direct_gap_slope_with_log_volume_eV": 3.0, "log_moment_slope_with_log_volume": 0.04, "hydrostatic_bulk_modulus_GPa": 88.7}, "ground_state": {"method": "r²SCAN+U", "program": "dft", "energy_above_hull_meV_per_atom": 34, "band_gap_eV": 4.19, "magnetic_order": "antiferromagnetic"}, "notes_on_the_results": {"notes": ["With 2% less and more volume (steps of 0.02 in ln V), and the shape and atoms relaxed, in the same magnetic order, the pressure changes by +1.85 and −1.70 GPa, which is a bulk modulus of 88.7 GPa. Each 1% of volume changes a by 0.15% and c by 0.69%.", "The r²SCAN+U gap changes by −52 meV when squeezed and by +43 meV when stretched. Those make no single slope. The squeezed side alone gives a dE/d ln V of 2.62 eV and the stretched side 2.17, and neither counts as a result.", "The least direct gap changes by −64 meV when squeezed and by +56 meV when stretched, so its dE/d ln V is 3.00 eV and its dE/dP is −33.8 meV per GPa.", "The integral of the spin density's size, which is 0.74 μB per atom, changes by −0.09% when squeezed and by +0.08% when stretched, so d ln m/d ln V is 0.04.", "Its elastic constants didn't settle whether the structure is mechanically stable, and these results are for it with its symmetry kept."]}, "run_times": {"this_property": ["r²SCAN+U relaxation in a fixed cell, 7 runs (40 atoms, 80 k-points, spin-polarised): from 58 s (2 steps) to 2.1 min (7 steps) on 16 vCPUs (AMD EPYC), summing to 11 min.", "r²SCAN+U single point with band energies, 3 runs (40 atoms, 80 k-points, bands at 32 k-points, spin-polarised): 53 to 81 s each on 16 vCPUs (AMD EPYC), summing to 3.5 min.", "Together these used 3.9 vCPU-hours."]}}